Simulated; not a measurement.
{"formula": "RuRh2Ga4", "space_group": "I4/mmm", "property": "plasma frequency and Fermi velocity", "method": {"name": "r²SCAN", "program": "The DFT code and BoltzTraP2 26.3.1", "known_error": "In our tests on 28 metals, its plasma frequencies missed the measured ones by 13% in the median and were mostly too high, most of all in the magnets Fe and FeSn, at 1.7 and 2.6 times the measured."}, "notes": ["BoltzTraP2 interpolated the bands from 453 irreducible k-points. The sums over the Fermi surface are at 300 K, without spin–orbit coupling. The plasma frequency is Drude's, unscreened. All electrons are taken to have one mean free path λ, which isn't calculated. Correlations that make electrons heavier are left out."], "structure": {"cell": {"a": 5.904, "c": 5.979}, "sites": [["Ru", "2a", 0, 0, 0], ["Rh", "4c", 0, 0.5, 0], ["Ga", "8f", 0.25, 0.25, 0.25]], "relaxed_in": "r²SCAN", "starting_structure": "a calculated one from the Alexandria database"}, "values": {"plasma_frequency_eV": 4.31, "rms_fermi_velocity_1e5_m_per_s": 4.34, "resistivity_times_mean_free_path_1e-16_ohm_m2": 14.7, "lowest_plasma_frequency_eV": 3.92, "highest_plasma_frequency_eV": 4.98, "resistivity_times_mean_free_path_along_best_axis_1e-16_ohm_m2": 10.8, "resistivity_times_mean_free_path_along_worst_axis_1e-16_ohm_m2": 17.9}, "ground_state": {"method": "r²SCAN", "program": "dft", "energy_above_hull_meV_per_atom": 54, "magnetic_order": "none"}, "notes_on_the_results": {"notes": ["The plasma frequency is 3.92 eV in the ab plane and 4.98 along c, with a root mean square of 4.31. On their own k-mesh, these sums have 0.56 states per eV and atom at the Fermi level.", "The resistivity times λ is 17.9 × 10⁻¹⁶ Ω m² in the ab plane and 10.8 along c, with a harmonic mean of 14.7."]}, "run_times": {"this_property": ["r²SCAN single point with band energies, 2 runs (7 atoms, 8×8×8 k-mesh): 13 s (bands at 75 k-points) and 14 s (bands at 180 k-points) on 4 vCPUs (AMD EPYC).", "r²SCAN single point with band energies, 3 runs (7 atoms, 8×8×8 k-mesh): from 9 s (bands at 453 k-points) to 11 s (bands at 320 k-points) on 16 vCPUs (AMD EPYC), summing to 29 s.", "BoltzTraP2, band interpolation and Boltzmann transport, 3 runs (7 atoms, 5 bands): from 10 s (453 irreducible k-points) to 12 s (180 irreducible k-points) on 4 vCPUs (AMD EPYC), summing to 34 s.", "Together these used 12 vCPU-minutes."]}}